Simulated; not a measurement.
{"formula": "Cs2CaSnBr6", "space_group": "Fm-3m", "property": "refractive index and optical absorption", "method": {"name": "r²SCAN+rVV10 by independent particles, moved to HSE06's gap, without excitons, local fields, phonons or spin–orbit coupling", "program": "dft", "known_error": "In our tests on 54 crystals with direct gaps over 1.2 eV, it missed the refractive index measured below the gap by 3% on average, while Abbe numbers were about a quarter too high, and absorption near the edge was often only half the measured."}, "notes": ["The onsets share the error of HSE06's gap. In our tests on 31 oxides and halides of Zn, Cd, Ga, In, Ge, Sn or Sb, HSE06's gap was nearly always narrower than the measured one, by 0.55 eV on average.", "The remaining notes are on the crystal's structure and ground state.", "The gap of a halide in r²SCAN+rVV10 is typically 25 to 35% too narrow, by our tests."], "caution": "Some of these results are doubtful; see the notes after them.", "values": {"refractive_index_at_long_wavelengths": 1.89, "electronic_permittivity": 3.56, "refractive_index_at_589_nm": 1.95, "abbe_number": 17, "onset_of_direct_absorption_at_1_per_μm_eV": 3.87, "onset_above_band_gap_eV": 0.01, "onset_of_direct_absorption_at_10_per_μm_eV": 4.12, "direct_absorption_at_589_nm_per_μm": 0, "efficiency_of_an_ideal_solar_cell_0.5_μm_thick_by_direct_absorption_percent": 0.1}, "structure": {"cell": {"a": 11.473}, "sites": [["Cs", "8c", 0.25, 0.25, 0.25], ["Ca", "4a", 0, 0, 0], ["Sn", "4b", 0.5, 0.5, 0.5], ["Br", "24e", 0.2466, 0, 0]], "relaxed_in": "r²SCAN+rVV10", "starting_structure": "a calculated one from the Alexandria database"}, "ground_state": {"method": "r²SCAN+rVV10", "program": "dft", "energy_above_hull_meV_per_atom": 24, "magnetic_order": "none"}, "notes_on_the_results": {"notes": ["Every transition is moved up by 0.45 eV, which makes the least direct gap 3.87 eV, as in HSE06. That is also its band gap.", "The transition across r²SCAN+rVV10's least direct gap, at L, is allowed: its Kane energy 2|p|²/m is 1.76 eV, as a mean over polarisations.", "Up to 11 eV, the mean ε₂, smoothed by 0.1 eV, has 5 peaks, of which the lowest in energy and the most prominent are 4.2 at 4.6 eV, 3.2 at 5.9 eV, 4.9 at 7.1 eV and 3.5 at 9.0 eV.", "Spin–orbit coupling, which is left out, narrows the least direct gap by 0.09 eV, and may move the onsets by as much."]}, "run_times": {"this_property": ["HSE06 single point with band energies (10 atoms, 16 k-points, bands at 2 k-points): 14 s on 16 vCPUs (Intel Xeon).", "r²SCAN+rVV10 single point with independent-particle optics (10 atoms, 4×4×4 k-mesh, 111 bands, k·p interpolation between the k-points): 25 s on 4 vCPUs (Intel Xeon).", "r²SCAN+rVV10 single point with independent-particle optics (10 atoms, 4×4×4 k-mesh, 1 k-point for the optics, 31 empty bands): 19 s on 4 vCPUs (Intel Xeon).", "Together these used 6.7 vCPU-minutes."]}}